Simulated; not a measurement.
{"formula": "Cu2CdSiTe2S2", "space_group": "Fmm2", "property": "point defect", "of": {"defect": "Cu vacancy"}, "method": {"name": "r²SCAN supercell at one k-point, searched from several starting structures in PBEsol, corrected for its size, and set against HSE06's band edges", "program": "VASP 6.6.1, with our DFT code for the band edges and the permittivity, and pydefect 0.10.1 for the correction"}, "notes": ["Charges from +1 to −1 were calculated, in a supercell of 48 atoms whose images lie 10.7 Å apart. There, at one mean-value k-point, away from Γ, VASP relaxed six defect structures with PBEsol, and then, with r²SCAN, the best at each charge that the defect held. A relaxation stops, often at its first step in the second functional, once it is predicted to gain under 4 meV more in the first or 8 meV in the second, and that gain is counted. One that runs out of steps may have up to 50 meV left. The size correction (after Kumagai and Oba) uses a static permittivity of 10.9 to 12.3 by axis.", "The remaining notes are on the crystal's structure and ground state.", "r²SCAN puts Cu's and Ag's filled d levels too high, so such a compound's gap is typically 0.6 to 1.1 eV too narrow, and can close."], "caution": "Some of these results are doubtful; see the notes after them.", "structure": {"cell": {"a": 8.194, "b": 8.265, "c": 11.006}, "sites": [["Cu", "8b", 0.25, 0.25, 0], ["Cd", "4a", 0, 0, 0.2079], ["Si", "4a", 0, 0, 0.7114], ["Te", "8c", 0, 0.231, 0.859], ["S", "8d", 0.2143, 0, 0.5947]], "relaxed_in": "r²SCAN", "starting_structure": "a calculated one from the Open Quantum Materials Database"}, "values": {"host_band_gap_eV": 1.17, "stable_charges": [0, -1], "transition_levels": [{"charges": "0/-1", "above_valence_band_eV": 0.05, "below_conduction_band_eV": 1.12, "kind": "shallow acceptor"}], "formation_energy_with_fermi_level_at_valence_band_top_eV": {"0": 0.59, "-1": 0.64}, "formation_energy_with_fermi_level_in_mid_gap_eV": 0.05, "growth_for_these_energies": {"favours_the_defect": "most", "chemical_potentials_from_elements_at_0_K_eV": {"Cu": -0.03}, "in_equilibrium_with": ["the phases into which the crystal would decompose, in its place", "solid Cu₄Si from our own calculations", "solid SiS₂ from the Materials Project", "solid Cu₅Si₂S₇ (structure by analogy)"]}}, "ground_state": {"method": "r²SCAN", "program": "our DFT code", "energy_above_hull_meV_per_atom": 77, "magnetic_order": "none"}, "notes_on_the_results": {"notes": ["Aligned by the mean electrostatic potential, HSE06's valence-band top lies 0.47 eV below r²SCAN's, and its conduction-band bottom 0.06 eV above r²SCAN's, whose gap is 0.64 eV with the supercell's settings. These values leave out spin–orbit coupling, which narrows the ground state's gap by 0.02 eV. Unless it is said below, a deep level stays put while those edges move, so its depth changes by that edge's shift.", "The level (0/−1) is shallow: no deeper state of its hole was found by a search that began in PBEsol, and a hydrogen-like model with a calculated band mass of 0.53 free-electron masses binds it by roughly 0.052 eV.", "At a charge of −1, its 2 nearest S (at first 2.33 Å away) move about 0.05 Å outwards, and its 2 nearest Te (at first 2.57 Å away) move about 0.15 Å inwards.", "These energies put the crystal 77 meV per atom above its competing phases of other formulas, so it is taken as level with them, which narrows the chemical potentials' range or fixes them.", "With the Fermi level less than 0.53 eV below the conduction-band bottom its energy is below zero, so it would form until it had pushed the Fermi level back. No growth is in equilibrium with so unstable a crystal. Its own atoms' chemical potentials are on average 0.08 eV higher than those that are used, and one element's may be many times that, which would shift the formation energies, but not the levels."], "on_the_method": {"known_error": "This sort of defect wasn't checked systematically, but donors' levels deeper than 0.1 eV were 0.4 eV from measured ones on average, and anion vacancies' 0.6 eV; formation energies were 0.5 eV off for Schottky and Frenkel pairs, nearly all in halides, and a like calculation of neutral oxygen vacancies was 0.8 eV off."}}, "run_times": {"this_property": ["Our DFT code, r²SCAN single point (8 atoms, 4×4×4 k-mesh): 12 s on 4 vCPUs (AMD EPYC).", "Our DFT code, HSE06 single point with band energies (8 atoms, 75 k-points, bands at 1 k-point): 56 s on 16 vCPUs (AMD EPYC).", "Our DFT code, r²SCAN single point with band energies (8 atoms, 5×5×5 k-mesh, bands at 4 k-points): 17 s on 4 vCPUs (AMD EPYC).", "Our DFT code, r²SCAN DFPT Γ-point phonons, permittivity and Born charges with their ground state (8 atoms, 200 k-points, further k-points of its own for the field's response): 84 s on 16 vCPUs (AMD EPYC).", "pydefect, finite-size charge corrections, 5 runs: 2 s each on 4 vCPUs (AMD EPYC), summing to 10 s.", "Its runs, timed or not, include those on the perfect crystal, and any on an element, but not those behind its hull of competing phases."]}}